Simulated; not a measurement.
{"formula": "ScNbW4", "space_group": "F-43m", "property": "orbital make-up of the electronic states", "method": {"name": "r²SCAN, with Löwdin's projections of the states", "program": "our DFT code", "known_error": "In our tests on 61 crystals, our DFT code and VASP agreed within 0.05 eV on a centre and 1 point on a share nine times in ten, but another choice of orbitals often changes a share by 10 to 60% of itself, and typically moves a centre by 0.1 eV, or by 0.3 for an early metal's d and 0.7 for a metal's p."}, "notes": ["Our DFT code projects the states on free atoms' orbitals, made orthogonal by Löwdin's method, and our own script averages over energy, so counts and shares are approximate.", "A shell's centre is the mean energy of the middle 80% of its filled states, over all its element's atoms, and its marks are the means around their 10% and 90% points. Its count includes its share of the bonds, so a formally empty shell has one too.", "Energies are from the Fermi level, and states are counted down to −17 eV. A shell may have gaps between its marks, so its centre is a mean and needn't be a level. Weight in a distant band can pull a mark far out, and the centre too.", "Densities of states are of both spins, and are converged to about 5%, except beside narrow peaks and in dips. Those at the Fermi level are averaged over about 0.1 eV, so beside a steep edge they take in its tail.", "The rest of the states lies in shells that aren't named, such as most elements' outer s, or in no orbital, as between the atoms. Most metals' empty p shells aren't projected on, so their neighbours' counts and shares take in part of that weight.", "The d shell of Sc is wide enough to take in part of the neighbours' states, so its weight in the filled states and at the Fermi level can be too high.", "These states are calculated without spin–orbit coupling, which would split W 5d."], "values": {"filled_shells": {"Sc 3d": {"electrons_per_atom": 1.8, "centre_eV": -1.67, "lower_mark_eV": -4.2, "upper_mark_eV": -0.6}, "Nb 4d": {"electrons_per_atom": 4.2, "centre_eV": -1.76, "lower_mark_eV": -4.1, "upper_mark_eV": -0.6}, "W 5d": {"electrons_per_atom": 5.0, "centre_eV": -2.47, "lower_mark_eV": -4.4, "upper_mark_eV": -0.9}}, "states_at_the_fermi_level_per_eV_per_atom": 0.34, "mean_states_per_eV_per_atom_in_ranges_from_the_fermi_level": {"−1.5 to 0 eV": 1.08, "−0.3 to 0 eV": 0.36, "0 to 0.3 eV": 0.37, "0 to 1.5 eV": 0.76}, "shares_at_the_fermi_level_percent": {"W 5d": 67, "Sc 3d": 11, "Nb 4d": 10, "the rest": 12}, "states_at_the_fermi_level_per_eV_per_atom_of_its_element": {"Sc 3d": 0.22, "Nb 4d": 0.21, "W 5d": 0.34}}, "structure": {"cell": {"a": 7.534}, "sites": [["Sc", "4a", 0, 0, 0], ["Nb", "4c", 0.25, 0.25, 0.25], ["W", "16e", 0.6251, 0.6251, 0.6251]], "relaxed_in": "r²SCAN", "starting_structure": "a calculated one from the Alexandria database"}, "ground_state": {"method": "r²SCAN", "program": "our DFT code", "energy_above_hull_meV_per_atom": 59, "magnetic_order": "none"}, "notes_on_the_results": {"notes": ["Within 1.5 eV of the Fermi level the density of states, per eV and atom and averaged over about 0.1 eV, is highest (1.80) at −0.95 eV. It stays above half of that from −2.78 to −0.63 eV, which reaches beyond those 1.5 eV. Within 1.5 eV of the Fermi level it is lowest (0.33) at −0.05 eV."]}, "run_times": {"this_property": ["Our DFT code, r²SCAN single point with density of states (6 atoms, 8×8×8 k-mesh, 15×15×15 k-mesh for the density of states): 28 s on 4 vCPUs (AMD EPYC)."]}}